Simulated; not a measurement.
{"formula": "Cs3AgF6", "space_group": "I4/mmm", "property": "relaxed structure and formation energy", "method": {"name": "r²SCAN", "program": "dft", "known_error": "On oxides and halides in our tests, it missed measured formation enthalpies by 0.07 eV per atom and volumes by 1% on average. Its competing phases and elements may have used any of our builds. Put on one zero, their energies agreed within 0.13 meV per atom in nine of ten, but about one magnetic run in fifty ended in another state."}, "notes": ["A learned potential took the relaxation's first steps, and DFT finished it. No distortion of lower symmetry was looked for, except any that an order of spins or orbitals brings, so the crystal may be unstable against one.", "The hull is built from a list of measured and predicted phases of these elements, in the same method. Most of those were relaxed by a learned potential and then loosely by DFT, which in a few left the potential's cell as it was.", "In our tests the cohesive energies of 22 transition metals missed by 0.4 eV per atom on average, and a compound carries its elements' errors in proportion.", "A label such as Cs1 counts that element's sites, in the structure's order.", "The formation energy is relative to bcc Cs, fcc Ag and F₂ molecules.", "In our tests on oxides and fluorides of Cu or Ag that is beyond divalent, the gap in r²SCAN was typically 45 to 65% narrower than HSE06's, which may itself be too wide."], "caution": "Some of these results are doubtful; see the notes after them.", "values": {"formation_energy_eV_per_atom": -2.297, "energy_above_hull_meV_per_atom": 23, "cohesive_energy_eV_per_atom": 3.32, "band_gap_eV": 0.6, "gap_is_direct": false, "least_direct_gap_eV": 0.72, "density_g_per_cm3": 4.68, "volume_Å3_per_atom": 22.01, "magnetic_order": "none", "dimensions_of_bonding": 3, "is_polar": false, "nearest_neighbours_Å": {"Ag–F": 1.92, "Cs–F": 2.9}, "neighbours": {"Cs1": "10 F (2 at 2.90 and 8 at 3.37 Å, the nearest two 180° apart)", "Cs2": "8 F (4 at 3.04 and 4 at 3.14 Å)", "Ag": "6 F (4 at 1.92 and 2 at 2.68 Å) [AgF₄ square]", "F1": "1 Ag at 2.68 Å and 5 Cs (1 at 2.90 and 4 at 3.14 Å)", "F2": "1 Ag at 1.92 Å and 4 Cs (2 at 3.04 and 2 at 3.37 Å)"}, "lowest_mixture_of_other_formulas": [{"formula": "Cs2AgF5", "space_group": "Pna2_1", "share_of_atoms": 0.8, "formation_energy_eV_per_atom": -2.186, "structure_is_by_analogy": true}, {"formula": "CsF", "space_group": "Fm-3m", "share_of_atoms": 0.2, "formation_energy_eV_per_atom": -2.856, "structure_is_from": "the Materials Project"}], "energy_above_that_mixture_meV_per_atom": 23}, "structure": {"cell": {"a": 6.286, "c": 11.143}, "sites": [["Cs", "2a", 0, 0, 0], ["Cs", "4d", 0, 0.5, 0.25], ["Ag", "2b", 0, 0, 0.5], ["F", "4e", 0, 0, 0.2599], ["F", "8j", 0.1942, 0.5, 0]], "relaxed_in": "r²SCAN", "before_relaxation": {"source": "a calculated one, made by putting other elements into a structure from the Materials Project or the Crystallography Open Database and relaxing it with the learned potential PET-OMat", "space_group": "I4/mmm", "cell": {"a": 6.408, "c": 11.365}, "sites": [["Cs", "2a", 0, 0, 0], ["Cs", "4d", 0, 0.5, 0.25], ["Ag", "2b", 0, 0, 0.5], ["F", "4e", 0, 0, 0.2544], ["F", "8j", 0.1954, 0.5, 0]]}}, "notes_on_the_results": {"notes": ["With a gap as narrow as this crystal's, r²SCAN can put the wrong valley lowest, as it does in Ge.", "Another structure of this formula, one from Alexandria in space group P2_1/c, lies 16 meV per atom above the crystal.", "No moments survive from a start with parallel spins.", "The band gap is indirect, from the zone-boundary point k = (0.5, 0.5, 0.5) to the zone-boundary point k = (0, 0, 1). The least direct gap lies at a point near k = (0, 0, 0.56). Here k is in the reciprocal axes of the conventional cell."]}, "run_times": {"relaxation_and_ground_state": ["r²SCAN single point, 3 runs (10 atoms): from 17 s (75 k-points, spin-polarised) to 20 s (200 k-points) on 4 vCPUs (Intel Xeon), summing to 55 s.", "r²SCAN relaxation (10 atoms, 5×5×5 k-mesh, 5 steps): 16 s on 4 vCPUs (Intel Xeon).", "r²SCAN single point with band energies, 2 runs (10 atoms, 5×5×5 k-mesh): 6 s (bands at 20 k-points) and 30 s (bands at 70 k-points) on 4 vCPUs.", "Together these used 7.1 vCPU-minutes."]}}